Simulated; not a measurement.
{"formula": "IrS2", "space_group": "Pnma", "property": "relaxed structure and ground state", "method": {"name": "optB88-vdW", "program": "VASP 6.6.1", "in_general": "The crystal is relaxed with density functional theory in VASP, a plane-wave PAW code, using optB88-vdW, a nonlocal van der Waals functional, with spin. DFT starts from a learned potential's guess (PET-MAD or PET-OMat) where that lies near the starting structure, and from the starting structure too where the guess goes far. A few collinear magnetic orders are tried wherever a moment survives, and the relaxation keeps the starting symmetry unless such an order lowers it. All this is at 0 K, for perfectly ordered crystals, without zero-point energy, spin–orbit coupling or a Hubbard U. VASP gives the energies, forces and stresses, and our own optimiser moves the atoms and the cell, with the stress corrected for the finite cutoff."}, "values": {"volume_Å3_per_atom": 17.23, "density_g_per_cm3": 8.24, "formation_energy_eV_per_atom": -0.477, "band_gap_eV": 0.44, "least_direct_gap_eV": 0.56, "magnetic_order": "none"}, "structure": {"cell": {"a": 20.106, "b": 3.61, "c": 5.697}, "sites": [["Ir", "4c", 0.077, 0.25, 0.0743], ["Ir", "4c", 0.3044, 0.25, 0.0618], ["S", "4c", 0.1228, 0.25, 0.4555], ["S", "4c", 0.2626, 0.25, 0.6836], ["S", "4c", 0.3601, 0.25, 0.4363], ["S", "4c", 0.4917, 0.25, 0.7254]], "relaxed_in": "optB88-vdW", "starting_structure": "a measured one from the Crystallography Open Database", "before_relaxation": {"space_group": "Pnma", "cell": {"a": 19.791, "b": 3.567, "c": 5.624}, "sites": [["Ir", "4c", 0.0769, 0.25, 0.076], ["Ir", "4c", 0.3038, 0.25, 0.0599], ["S", "4c", 0.1247, 0.25, 0.4531], ["S", "4c", 0.2631, 0.25, 0.672], ["S", "4c", 0.3585, 0.25, 0.4388], ["S", "4c", 0.4908, 0.25, 0.727]]}}, "measured": ["Measured at an unlisted temperature: a = 19.791 Å, b = 3.567 Å and c = 5.624 Å (Jobic et al., Journal of Solid State Chemistry 89, 315, 1990; COD 1538595). The relaxed volume is 4.2% larger. In the measured cell, the relaxed fractional coordinates put every atom within 0.07 Å of its measured place. One S atom's nearest S in the measured crystal lies at 2.30 Å, and in the relaxed one those two lie 2.41 Å apart. Either the calculation or the measurement may be at fault, since published coordinates are often much less sure than the cell."], "notes_on_the_results": {"notes": ["Relaxed IrS₂: space group Pnma, 24 atoms in the primitive cell, 17.23 Å³ per atom, 8.24 g/cm³", "Neighbours: Ir1 has 6 S at 2.34 to 2.43 Å [IrS₆ octahedron, angles 81 to 101°]. Ir2 has 6 S at 2.31 to 2.41 Å [IrS₆ octahedron, angles 81 to 100°]. S1 has 3 Ir (1 at 2.36 and 2 at 2.40 Å). S2 has 3 Ir (1 at 2.31 and 2 at 2.36 Å) and 1 S at 2.42 Å. S3 has 3 Ir (2 at 2.34 and 1 at 2.41 Å) and 1 S at 2.42 Å. S4 has 3 Ir (1 at 2.42 and 2 at 2.43 Å). The shortest Ir–Ir distance is 3.61 Å.", "Formation energy: −0.477 eV per atom, from fcc Ir (space group Fm-3m) and orthorhombic S₈ (space group Fddd).", "Magnetism: no moments survive from a start with parallel spins.", "Band gap (optB88-vdW): 0.44 eV, indirect, from a point near k = (0, 0.15, 0.17) to the zone-boundary point k = (0, 0.5, 0.5). The least direct gap is 0.56 eV, at a point near k = (0, 0.02, 0.09). Here k is in the reciprocal axes of the conventional cell."]}, "run_times": {"this_calculation": ["VASP, optB88-vdW single point, 3 runs (24 atoms): from 1.9 min (18 k-points, spin-polarised, light settings) to 3.2 min (96 k-points) on 32 vCPUs (AMD EPYC), summing to 7.0 min.", "The learned potential PET-OMat, finite-difference Hessian to precondition DFT's relaxation (24 atoms): 8 s on 4 vCPUs (AMD EPYC).", "VASP, optB88-vdW relaxation (24 atoms, 24 k-points, 5 steps): 5.5 min on 32 vCPUs (Intel Xeon).", "VASP, optB88-vdW single point with band energies (24 atoms, 48 k-points, bands at 140 k-points): 7.2 min on 32 vCPUs (AMD EPYC).", "Together these used 10 vCPU-hours."]}}